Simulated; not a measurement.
{"formula": "Co2SbAs", "space_group": "Pmma", "property": "plasma frequency and Fermi velocity", "method": {"name": "r²SCAN", "program": "The DFT code and BoltzTraP2 26.3.1", "known_error": "In our tests on 28 metals, its plasma frequencies missed the measured ones by 13% in the median and were mostly too high, most of all in the magnets Fe and FeSn, at 1.7 and 2.6 times the measured."}, "notes": ["BoltzTraP2 interpolated the bands from 1041 irreducible k-points. The sums over the Fermi surface are at 300 K, without spin–orbit coupling. The plasma frequency is Drude's, unscreened. All electrons are taken to have one mean free path λ, which isn't calculated. Correlations that make electrons heavier are left out.", "These are the figures of the magnetic order that is given, and can change much with that order.", "The remaining notes are on the crystal's structure and ground state.", "r²SCAN puts the magnetic metals Cr, Fe and Co too low in energy beside many of their compounds, so one that has been made can seem unstable, most of all where that element is among its competing phases.", "r²SCAN can give a metal moments that are too large, or that the real one lacks, and can choose the wrong order."], "caution": "The crystal's structure or ground state is in some doubt; see the notes after the results.", "structure": {"cell": {"a": 5.076, "b": 3.748, "c": 6.452}, "sites": [["Co", "2a", 0, 0, 0], ["Co", "2d", 0, 0.5, 0.5], ["Sb", "2e", 0.25, 0, 0.3349], ["As", "2f", 0.25, 0.5, 0.8292]], "relaxed_in": "r²SCAN", "starting_structure": "a calculated one from the Open Quantum Materials Database"}, "values": {"plasma_frequency_eV": 2.95, "rms_fermi_velocity_1e5_m_per_s": 3.29, "resistivity_times_mean_free_path_1e-16_ohm_m2": 19.9, "lowest_plasma_frequency_eV": 2.64, "highest_plasma_frequency_eV": 3.13, "resistivity_times_mean_free_path_along_best_axis_1e-16_ohm_m2": 16.9, "resistivity_times_mean_free_path_along_worst_axis_1e-16_ohm_m2": 24.2}, "ground_state": {"method": "r²SCAN", "program": "dft", "energy_above_hull_meV_per_atom": 126, "magnetic_order": "antiferromagnetic", "kind_of_order_is_decided_in_this_method": false}, "notes_on_the_results": {"notes": ["The plasma frequency is 3.13 eV along b, 3.05 along a and 2.64 along c, with a root mean square of 2.95. On their own k-mesh, these sums have 0.47 states per eV and atom at the Fermi level.", "The resistivity times λ is 16.9 × 10⁻¹⁶ Ω m² along b, 20.0 along a and 24.2 along c, with a harmonic mean of 19.9.", "The remaining notes are on the crystal's structure and ground state.", "Another structure of this formula, one from OQMD in space group Pmmn, lies 61 meV per atom below the crystal.", "The magnetic order is undecided, since the lowest states are too close to rank with confidence."]}, "run_times": {"this_property": ["r²SCAN single point with band energies, 9 runs (16 atoms, 384 k-points, spin-polarised): from 53 s (bands at 60 k-points) to 3.5 min (bands at 320 k-points) on 16 vCPUs, summing to 13 min.", "BoltzTraP2, band interpolation and Boltzmann transport, 4 runs (16 atoms): from 4 s (16 bands, 60 irreducible k-points) to 11 s (20 bands, 1,041 irreducible k-points) on 4 vCPUs (AMD EPYC), summing to 27 s.", "Together these used 3.6 vCPU-hours."]}}